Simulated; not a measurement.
{"formula": "Mg2AgGa9", "space_group": "P4/mmm", "property": "orbital make-up of the electronic states", "method": {"name": "r²SCAN, with Löwdin's projections of the states", "program": "our DFT code", "known_error": "In our tests on 61 crystals, our DFT code and VASP agreed within 0.05 eV on a centre and 1 point on a share nine times in ten, but another choice of orbitals often changes a share by 10 to 60% of itself, and typically moves a centre by 0.1 eV, or by 0.3 for an early metal's d and 0.7 for a metal's p."}, "notes": ["Our DFT code projects the states on free atoms' orbitals, made orthogonal by Löwdin's method, and our own script averages over energy, so counts and shares are approximate.", "A shell's centre is the mean energy of the middle 80% of its filled states, over all its element's atoms, and its marks are the means around their 10% and 90% points. Its count includes its share of the bonds, so a formally empty shell has one too.", "Energies are from the Fermi level, and states are counted down to −12 eV, or −17 for Ga 4s and Ga 4p. A shell may have gaps between its marks, so its centre is a mean and needn't be a level. Weight in a distant band can pull a mark far out, and the centre too.", "Densities of states are of both spins, and are converged to about 5%, except beside narrow peaks and in dips. Those at the Fermi level are averaged over about 0.1 eV, so beside a steep edge they take in its tail.", "The rest of the states lies in shells that aren't named, such as most elements' outer s, or in no orbital, as between the atoms. Most metals' empty p shells aren't projected on, so their neighbours' counts and shares take in part of that weight."], "structure": {"cell": {"a": 4.118, "c": 12.554}, "sites": [["Mg", "2g", 0, 0, 0.3329], ["Ag", "1a", 0, 0, 0], ["Ga", "1c", 0.5, 0.5, 0], ["Ga", "2e", 0, 0.5, 0.5], ["Ga", "2h", 0.5, 0.5, 0.3343], ["Ga", "4i", 0, 0.5, 0.1634]], "relaxed_in": "r²SCAN", "starting_structure": "a calculated one from the Alexandria database"}, "values": {"filled_shells": {"Ag 4d": {"electrons_per_atom": 9.7, "centre_eV": -5.37, "lower_mark_eV": -6.4, "upper_mark_eV": -3.8}, "Ga 4s": {"electrons_per_atom": 1.3, "centre_eV": -5.62, "lower_mark_eV": -9.9, "upper_mark_eV": -1.1}, "Ga 4p": {"electrons_per_atom": 2.1, "centre_eV": -4.05, "lower_mark_eV": -8.8, "upper_mark_eV": -0.7}}, "states_at_the_fermi_level_per_eV_per_atom": 0.29, "mean_states_per_eV_per_atom_in_ranges_from_the_fermi_level": {"−1.5 to 0 eV": 0.34, "−0.3 to 0 eV": 0.3, "0 to 0.3 eV": 0.31, "0 to 1.5 eV": 0.35}, "shares_at_the_fermi_level_percent": {"Ga 4p": 61, "Ga 4s": 27, "Ag 4d": 2, "the rest": 10}, "states_at_the_fermi_level_per_eV_per_atom_of_its_element": {"Ag 4d": 0.065, "Ga 4s": 0.11, "Ga 4p": 0.24}}, "ground_state": {"method": "r²SCAN", "program": "our DFT code", "energy_above_hull_meV_per_atom": 99, "magnetic_order": "none"}, "notes_on_the_results": {"notes": ["Within 1.5 eV of the Fermi level the density of states, per eV and atom and averaged over about 0.1 eV, is highest (0.41) at +1.05 eV. Within 1.5 eV of the Fermi level it is lowest (0.29) at the Fermi level."]}, "run_times": {"this_property": ["Our DFT code, r²SCAN single point with density of states (12 atoms, 243 k-points, 1,536-point k-mesh for the density of states): 25 s on 16 vCPUs (AMD EPYC)."]}}